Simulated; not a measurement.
{"formula": "NaAcTe2", "space_group": "R-3m", "property": "refractive index and optical absorption", "method": {"name": "r²SCAN+rVV10 by independent particles, moved to HSE06's gap, without excitons, local fields, phonons or spin–orbit coupling", "program": "dft", "known_error": "In our tests on 54 crystals with direct gaps over 1.2 eV, it missed the refractive index measured below the gap by 3% on average, while Abbe numbers were about a quarter too high, and absorption near the edge was often only half the measured."}, "notes": ["The onsets share the error of HSE06's gap. In our tests on 150 semiconductors to which it gave 1 to 4 eV, HSE06 missed the measured gap by 0.3 eV on average, and was up to about 1 eV too narrow in ionic ones.", "Coordinates of k are in the reciprocal axes of the conventional cell.", "The remaining notes are on the crystal's structure and ground state.", "The gap in r²SCAN+rVV10 is typically 20 to 30% too narrow, by our tests.", "With spin–orbit coupling a gap in r²SCAN+rVV10 is usually too narrow, so it needn't be nearer the real one than the gap without."], "caution": "Some of these results are doubtful; see the notes after them.", "values": {"refractive_index_at_long_wavelengths": 2.47, "electronic_permittivity": 6.1, "refractive_index_at_589_nm": 2.71, "refractive_index_at_589_nm_by_polarisation": {"across c": 2.75, "along c": 2.62}, "birefringence_at_long_wavelengths": 0.094, "birefringence_at_589_nm": 0.128, "abbe_number": null, "onset_of_direct_absorption_at_1_per_μm_eV": 2.93, "onset_above_band_gap_eV": 0.68, "onset_of_direct_absorption_at_10_per_μm_eV": 3.04, "direct_absorption_at_589_nm_per_μm": 0, "efficiency_of_an_ideal_solar_cell_0.5_μm_thick_by_direct_absorption_percent": 4.0}, "structure": {"cell": {"a": 4.748, "c": 22.317}, "sites": [["Na", "3a", 0, 0, 0], ["Ac", "3b", 0, 0, 0.5], ["Te", "6c", 0, 0, 0.2511]], "relaxed_in": "r²SCAN+rVV10", "starting_structure": "a guess, made by putting other elements into a structure that a learned potential had relaxed, and scaling its cell"}, "ground_state": {"method": "r²SCAN+rVV10", "program": "dft", "energy_above_hull_meV_per_atom": 0, "magnetic_order": "none"}, "notes_on_the_results": {"notes": ["Every transition is moved up by 0.37 eV, which makes the least direct gap 2.93 eV, as in HSE06. The band gap in HSE06 is 2.24 eV, and without phonons nothing is absorbed between the two.", "The transition across r²SCAN+rVV10's least direct gap, at the zone-boundary point k = (0, 0.5, 1), is allowed: its Kane energy 2|p|²/m is 1.75 eV, as a mean over polarisations (0.85 across c and 3.6 along c). Another strong transition lies only 0.13 eV higher, and isn't counted.", "Up to 10 eV, the mean ε₂, smoothed by 0.1 eV, has peaks of 7.6 at 3.6 eV and 12 at 5.5 eV.", "The mean index rises by 0.2492 from 656 to 486 nm, for an Abbe number of 6.9, which doesn't count, since with phonons the crystal would absorb some of that light across its indirect gap.", "Sunlight (AM1.5G) offers 9.9 mA/cm² above the band gap of 2.24 eV, of which a film 500 nm thick on a mirror, with no reflection at its front, absorbs 2.3 by direct transitions. With only the radiative loss of a perfect absorber with that gap, a film's efficiency would be 4.0%. With so indirect a gap a real film also absorbs with a phonon's help, as silicon does, and could be far more efficient.", "Spin–orbit coupling, which is left out, narrows the least direct gap by 0.27 eV, and may move the onsets by as much."]}, "run_times": {"this_property": ["HSE06 single point with band energies (4 atoms, 64 k-points, bands at 3 k-points): 16 s on 16 vCPUs (Intel Xeon).", "r²SCAN+rVV10 single point with independent-particle optics, 2 runs (4 atoms, 108 k-points): 11 s (1 k-point for the optics, 23 empty bands) and 2.5 min (38 empty bands, k·p interpolation between the k-points) on 4 vCPUs (Intel Xeon).", "Together these used 15 vCPU-minutes."]}}